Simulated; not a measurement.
{"formula": "Ba2Zn(P3O9)2(O2)5", "space_group": "C2/c", "property": "Bader charges", "method": {"name": "r²SCAN, with Bader's analysis of the density", "program": "our DFT code", "known_error": "In our tests on over 100 crystals, our DFT code's and VASP's mean charges of an element differed by 0.01 e in the median, and by about 0.3 e at most, in perchlorates, where our DFT code's match a calculation with all the electrons."}, "notes": ["Sites are numbered by element in the order of the structure's list, and are given only where an element's atoms differ by 0.05 e or more.", "A Bader charge is not an oxidation state: in a salt it's usually smaller, and in an alloy it also counts how the atoms share the space.", "Our own script averages the atoms' charges, and gives any maximum of the density on a bond between two like atoms of a non-metal or metalloid to those atoms.", "The remaining notes are on the crystal's structure and ground state.", "Where the moments lie on non-metals, the gap in r²SCAN can be far narrower than a hybrid functional's.", "r²SCAN can choose the wrong magnetic order, or give one to a crystal that really has none."], "caution": "The crystal's structure or ground state is in some doubt; see the notes after the results.", "structure": {"cell": {"a": 26.755, "b": 7.441, "c": 13.56, "beta": 102.61}, "sites": [["Ba", "8f", 0.2103, 0.1573, 0.2702], ["Zn", "4e", 0, 0.4099, 0.25], ["P", "8f", 0.1096, 0.4175, 0.374], ["P", "8f", 0.1703, 0.3631, 0.0419], ["P", "8f", 0.1842, 0.3405, 0.8353], ["O", "8f", 0.0382, 0.1774, 0.1658], ["O", "8f", 0.0291, 0.1607, 0.0753], ["O", "8f", 0.0515, 0.439, 0.3582], ["O", "8f", 0.064, 0.2609, 0.613], ["O", "8f", 0.0459, 0.4087, 0.6153], ["O", "8f", 0.1316, 0.4788, 0.4866], ["O", "8f", 0.1269, 0.4264, 0.8076], ["O", "8f", 0.1283, 0.2399, 0.3508], ["O", "8f", 0.1418, 0.2352, 0.0929], ["O", "8f", 0.1844, 0.2636, 0.9455], ["O", "8f", 0.1863, 0.1908, 0.7644], ["O", "8f", 0.2164, 0.449, 0.1053], ["O", "8f", 0.2223, 0.489, 0.8402], ["O", "8f", 0.2287, 0.2203, 0.4965]], "relaxed_in": "r²SCAN", "starting_structure": "a calculated one from the Alexandria database"}, "values": {"mean_charges_e": {"Ba": 1.73, "Zn": 1.41, "P": 3.86, "O": -1.0}, "charges_of_unlike_sites_e": {"O1": -0.07, "O2": 0.07, "O3": -1.45, "O4": 0.04, "O5": -0.04, "O6": -1.6, "O7": -1.6, "O8": -1.53, "O9": -1.54, "O10": -1.6, "O11": -1.55, "O12": -1.55, "O13": -1.56, "O14": -0.01}, "mean_basin_volumes_Å3": {"Ba": 25.0, "Zn": 12.2, "P": 3.0, "O": 16.9}}, "ground_state": {"method": "r²SCAN", "program": "our DFT code", "energy_above_hull_meV_per_atom": 89, "magnetic_order": "ferromagnetic"}, "notes_on_the_results": {"notes": ["The basins leave out 16% of the cell, where the density is under 0.001 electrons per bohr³.", "The remaining notes are on the crystal's structure and ground state.", "The crystal's relaxation moved far from the starting structure."]}, "run_times": {"this_property": ["Our DFT code, r²SCAN single point with Bader charges (74 atoms, 36 k-points, spin-polarised): 2.1 min on 16 vCPUs (AMD EPYC)."]}}